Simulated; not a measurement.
{"film": "amorphous In–Ga–Zn oxide (In:Ga:Zn = 2:1:1)", "defect": "one F in place of an O", "series": "F atoms in place of O in amorphous In–Ga–Zn oxide (In:Ga:Zn = 2:1:1), from site to site", "method": "Plane-wave PAW DFT in our DFT code, at the one k-point (¼, ¼, ¼) and at the film's own fixed lattice. r²SCAN found the structures, with the middle of a smooth cutoff at 330 eV in the searches and then at 540 eV. HSE06, DD-PBE0 and HISS are single points at those structures, at 510 eV. DD-PBE0 has 1/ε∞ = 0.267 of exact exchange, by the film's calculated ε∞, and HISS is a double range-separated hybrid. An even number of electrons was relaxed without spin, and then tested for a lower magnetic state in r²SCAN, but not in the hybrids. \"HSE06, relaxed\" is no single point, but has each structure converged again in HSE06. At each charge DFT relaxed starting structures about the site. Where a first round of those gave a form of the wanted sort, with an even number of electrons, a learned potential proposed more. The lowest form of that sort was taken, which needn't be the lowest in the cell. Where hops were searched, it then settled, step by step, into any lower minimum that it reaches with its charge kept, either over less than 0.2 eV or, if that minimum is no hop away, by a way no higher than its lowest hop. The film wasn't annealed about it. At +1 it's the ion F⁻ at the chosen O's site, or within 2.5 Å of it. At −1, r²SCAN searched for a form that traps two further electrons on metals, of which one lies within 4.2 Å of that site or of the ion. Where there is none, or the level (+1/−1) lies over the conduction edge, it's a shallow donor as far as this search shows, and any such trap is at most metastable. Its starts had the ion at or beside its site, so that form and level are for an ion that has had no time to diffuse away. Parting into a neutral vacancy and a distant ion is often lower, and is estimated apart, where both were calculated. That adds the vacancy's formation energy to that of the added ion that is its cell's lowest in r²SCAN, with no interaction or barrier. Charge 0 wasn't searched, since all three traps of one electron that we tested gave it to the band in a larger cell. A formation energy has the Fermi level at the same method's conduction edge, counts F from ½F₂ and O from ½O₂ at rest, and has Kumagai and Oba's correction for a charge's images. A level (q/q′) is the Fermi level at which those charges' lowest forms tie. Unless they say otherwise, levels are counted from the same method's conduction edge in the perfect cell, with its atoms at rest, so a positive one is in the band. The valence edge is that cell's highest filled level, and a level under it means that the holes would rather be in the band. Two charges' forms may lie at different places, and what is calculated from both then includes the energy of that move. The edges are from a 2×2×2 mesh through Γ. Electrons that spread over more than a quarter of the atoms are the band's, and give no value. Atoms' charges and spins, lengths and harmonic wavenumbers are r²SCAN's, the last with all but the defect's own atoms held. A free energy adds the ideal gases, those atoms' modes and an O₂'s spin states, less the chosen O's three modes for each O of the film that those atoms include or replace, and no other change in the film's vibrations or edges. To see whether the glass itself had relaxed, each of r²SCAN's forms was undone and relaxed, which can miss a gain. A form one hop away wasn't, and may include one. It's the end of a hop that was recorded, and others may end lower. In, Ga and Zn count as bonded to O, F or N within 2.65, 2.35 and 2.5 Å, and to Cl within 0.35 more. Two anions are bonded within 2.1 Å, or 2.3 with Cl. A metal's count of O leaves out an added O₂. Its bond to O is broken or made if it passes that length by 0.15 Å on both sides. Coordinates are in Å from the middle of the defect's anions, or from the O that has most of a lone hole, as are a form's distances to the chosen site and to other forms. The film's change leaves out any atom that is added or taken out, with its bonds.", "film's_making": "The film is modelled by 8 cubic, periodic and stoichiometric cells of 171 atoms, with no surface and no hydrogen of their own. A learned potential cooled each from a melt, at 10 K/ps from 1,900 to 700 K, at no pressure. r²SCAN relaxed the cells to zero pressure, though a cube keeps a shear stress of about 1 GPa, and aged them: it put a vacancy (neutral, and +2) or a proton at each O, or a hydride beside each metal atom, relaxed, undid that and relaxed again, and kept any form that was over 0.04 eV lower with no O–O or metal–metal bond. A wider search can still find lower ones. A sputtered or ALD film isn't made so, and its structure may differ.", "known_errors": "At 30 sites of ten such defects in three compositions, r²SCAN's search was repeated with up to twice the starts and other random shakes. Of their 55 forms, 51 kept their energy within 0.05 eV. The other four differed by 0.3 to 0.5 eV (20 to 35% of r²SCAN's mean gap), two each way, so a search can miss a lower form. The two that fell were among the five traps beside F or Cl, so the level (+1/−1) may well be too high, there by 0.15 eV. In cells four times as large, relaxed again in r²SCAN at the lower cutoff and with no new search, 55 formation energies moved by 0.13 eV, and 39 levels by 0.12 (root mean squares; both about 9% of that gap). Those of charged added O, of two holes and of two trapped electrons moved by up to 0.5. At the same structures, 16 r²SCAN levels differed in VASP by 0.04 eV, and 47 formation energies by 0.08 (root mean squares; 3 and 6% of that gap). From each method's conduction edge, 27 two-electron levels of added O, and of N, F or Cl in an O's place, lay on average 0.60 eV higher in r²SCAN than in the RPA with G₀W₀'s edge, and 0.42 higher in HSE06 (20 and 14% of G₀W₀'s gap). DD-PBE0's and HISS's differed from the RPA's by 2 and 4% of it (root mean squares).", "lab_check": "No energy or level of this defect in an amorphous film was compared with a measurement, so those and their trends with composition are unchecked. In crystals, the enthalpies of making ZnF₂ and GaF₃ from their metals' oxides and F₂, with O₂ given off, were compared with measured ones, at 298 K and with r²SCAN's harmonic modes. HSE06's were 2.5% off (0.05 eV for each F; a root mean square), within our bar of 0.2 eV, r²SCAN's and DD-PBE0's 3%, and HISS's 6%. In crystalline In₂O₃ and ZnO, r²SCAN's search found no form that traps further electrons. That agrees with measured films of In₂O₃ and (Mg,Zn)O, in which F is a shallow donor, though most of their F gives no carrier. HSE06's gap of amorphous InGaZnO₄ is 21% under measured ones, and DD-PBE0's and HISS's are 8 to 9% over.", "cell": {"atoms": "In36 Ga18 Zn18 O99", "side_Å": 13.11, "film's_density_g/cm³": 6.1}, "site": "cell 7, site 160 (Ga2Zn), an O that was chosen at random, apart from its cell's others", "that_O_in_the_perfect_film": {"its_metals_(and_how_many_O_each_has)": "Ga at 1.83 Å (4 O), Ga at 1.84 Å (4 O), Zn at 2.03 Å (5 O)", "Bader_charge_e": -1.31, "electron's_potential_energy_over_the_mean_at_O_eV": 0.05, "atoms_within_3.5_Å_of_it_xyz": "O 0.00 0.00 0.00; Ga -0.70 1.48 0.81; Ga 1.69 -0.73 0.15; Zn -0.83 -1.52 1.07; Ga -1.65 -0.91 -1.75; O 0.90 -2.44 -0.08; O -1.96 0.56 1.87; O -1.39 0.79 -2.27; O -2.19 -1.70 -0.20; O 1.39 2.04 -1.46; O 2.35 -0.17 1.77; O 0.83 2.57 1.22; O -1.72 2.72 -0.05; O -0.09 -1.68 2.76; O -0.31 -1.71 -2.76; O 3.15 -0.39 -0.92"}, "cell's_gap_eV": {"r²SCAN": 1.35, "HSE06": 2.47, "DD-PBE0": 3.33, "HISS": 3.39, "HSE06, relaxed": 2.51}, "calculated_static_permittivity_in_the_correction": 13.8, "charges": [{"charge": "+1", "starting_structures": "26", "it_is": "a fluoride ion", "its_anions": [{"atom": "F", "its_metals_(and_how_many_O_each_has)": "Ga at 1.95 Å (3 O), Ga at 2.06 Å (4 O), Zn at 2.18 Å (4 O)", "Bader_charge_e": -0.79}], "from_the_chosen_site_Å": 0.37, "film's_change": {"furthest_move": "Ga by 0.61 Å", "move_over_0.5_Å": "1 Ga", "bonds_made": "1 Ga–O and 1 Zn–O"}, "atoms_within_3.5_Å_xyz": "F 0.00 0.00 0.00; Ga 1.67 -1.00 -0.06; Ga -0.92 1.48 1.10; Zn -1.03 -1.73 0.83; O -2.10 0.10 1.61; O 0.70 -2.54 -0.35; O 0.78 2.38 0.98; O 2.26 -0.39 1.53; O 1.31 1.75 -1.74; O -1.43 0.59 -2.36; O -2.24 -1.93 -0.55; Ga -1.85 -1.15 -2.14; O -0.19 -1.92 2.47; O -1.96 2.47 -0.04; O 3.06 -0.62 -1.18", "its_own_atoms'_wavenumbers_cm⁻¹": [391, 295, 244], "formation_energy_eV": {"r²SCAN": -1.22, "HSE06": -0.98, "DD-PBE0": -0.61, "HISS": -0.57, "HSE06, relaxed": -0.95}, "of_which_the_images'_correction_in_r²SCAN_eV": 0.1, "to_add_for_a_free_energy_eV": {"against": "1 bar of F₂ and 0.2 bar of O₂", "100 °C": -0.07, "250 °C": -0.1, "400 °C": -0.13}}, {"charge": "−1", "starting_structures": "44, of which 33 shared their charge with a band, or had no bond to hold it", "it_is": "a fluoride ion, with two electrons trapped near it", "its_anions": [{"atom": "F", "its_metals_(and_how_many_O_each_has)": "Ga at 1.93 Å (3 O), Ga at 1.94 Å (3 O), Zn at 2.41 Å (3 O)", "Bader_charge_e": -0.8}], "trapped_electrons": {"of_the_highest_filled_level": "Ga with 3 O has 21% (and gains 0.79 e), Zn with 3 O has 14% (and gains 0.28 e)", "closest_of_those_metals": "Ga–Zn at 2.55 Å, against 3.00 in the perfect film"}, "from_the_chosen_site_Å": 0.31, "film's_change": {"furthest_move": "O by 1.88 Å", "move_over_0.5_Å": "2 O and 1 Zn", "bonds_broken": "1 In–O, 1 Ga–O and 2 Zn–O", "bonds_made": "3 In–O and 2 Zn–O"}, "atoms_within_3.5_Å_xyz": "F 0.00 0.00 0.00; Ga -0.87 1.45 0.94; Ga 1.61 -1.07 0.17; Zn -1.61 -1.59 0.82; O 1.22 1.83 -1.54; O 0.74 -2.62 -0.23; O -2.10 0.40 1.73; O 0.71 2.39 1.21; O 2.11 -0.38 1.76; Ga -1.84 -1.30 -1.71; O -1.50 0.41 -2.38; O -0.44 -1.89 2.35; O -1.72 2.52 -0.26; O 2.97 -0.60 -0.98", "its_own_atoms'_wavenumbers_cm⁻¹": [447, 279, 236], "trapped_electrons'_Kohn–Sham_level_from_the_conduction_edge_eV": {"r²SCAN": -0.56, "HSE06": -1.19, "DD-PBE0": -1.98, "HISS": -1.75}, "formation_energy_eV": {"r²SCAN": 0.78, "HSE06": 0.8, "DD-PBE0": 0.45, "HISS": 0.7}, "of_which_the_images'_correction_in_r²SCAN_eV": 0.05, "to_add_for_a_free_energy_eV": {"against": "1 bar of F₂ and 0.2 bar of O₂", "100 °C": -0.07}}], "between_the_charges'_forms_in_r²SCAN_Å": {"+1 and −1": 0.2}, "levels_from_the_conduction_edge_eV": {"(+1/−1)": {"r²SCAN": 1.0, "HSE06": 0.89, "DD-PBE0": 0.53, "HISS": 0.64}}, "stablest_of_these_charges_at_the_conduction_edge,_before_any_hop": {"r²SCAN": "+1", "HSE06": "+1", "DD-PBE0": "+1", "HISS": "+1"}, "those_methods_agree_on_it": true, "formation_energy_of_this_site's_bare_vacancy,_before_any_settling_elsewhere,_by_charge_eV": {"+2": {"r²SCAN": 2.57, "HSE06": 2.83, "DD-PBE0": 3.62, "HISS": 4.0, "HSE06, relaxed": 2.89}, "0": {"r²SCAN": 3.74, "HSE06": 3.61, "DD-PBE0": 3.67, "HISS": 4.15, "HSE06, relaxed": 3.62}}, "energy_of_filling_it_from_½F₂,_with_electrons_at_the_conduction_edge_eV": {"from charge 0 to +1": {"r²SCAN": -4.97, "HSE06": -4.6, "DD-PBE0": -4.29, "HISS": -4.73, "HSE06, relaxed": -4.57}, "from charge +2 to +1": {"r²SCAN": -3.8, "HSE06": -3.81, "DD-PBE0": -4.23, "HISS": -4.58, "HSE06, relaxed": -3.83}}, "if_it_parts_into_that_vacancy_and_a_distant_ion": {"added_ions_compared_in_this_cell": 2, "level_(+1/−1)_with_that_sum,_from_the_conduction_edge_eV": {"r²SCAN": 0.67, "HSE06": 0.56, "DD-PBE0": 0.2, "HISS": 0.35}}, "notes": ["At charge −1, relaxing in HSE06 led to another structure, with a move of 1.0 Å, so that has no value.", "At charge −1, the film doesn't go back once the defect is undone, but in r²SCAN stays 1.17 eV over where it began.", "In r²SCAN, HSE06, DD-PBE0 and HISS it's a shallow donor here, unless the ion can leave its site behind, and this form at −1 is at most metastable."], "note_on_the_runs": "A run of rough relaxations has up to four, with the time of all and the steps of the longest.", "run_times": ["rough r²SCAN relaxations of a search, in our DFT code, 29 runs (171 atoms): 89 to 2,660 s each on 4 vCPUs (AMD EPYC, Intel Xeon).", "relaxations with a learned potential, and not DFT (171 atoms): 8 s on one shared H100.", "r²SCAN relaxation and single point, in our DFT code, 3 runs (171 atoms): 292 to 422 s each on 8 vCPUs (AMD EPYC, Intel Xeon).", "single points in HSE06, DD-PBE0, HISS, with the search for lower states, in our DFT code, 2 runs (171 atoms): 53 to 57 s each on one H100.", "HSE06 relaxation and single point, in our DFT code, 2 runs (171 atoms): 33 to 40 s each on one H100.", "r²SCAN force constants by finite differences, in our DFT code, 3 runs (171 atoms): 175 to 225 s each on 8 vCPUs (AMD EPYC).", "the molecule F₂ in each method, with its modes, in our DFT code (2 atoms): 270 s on 8 vCPUs (AMD EPYC).", "the molecule O₂ in each method, in our DFT code (2 atoms): 291 s on 8 vCPUs (AMD EPYC).", "rough r²SCAN relaxations of a search, in our DFT code (171 atoms): 77 s on 8 vCPUs (AMD EPYC).", "r²SCAN relaxation and single point, in our DFT code (171 atoms): 12 s on one H200.", "single points in HSE06, DD-PBE0, HISS, with the search for lower states, in our DFT code (171 atoms): 38 s on one H200.", "HSE06 relaxation and single point, in our DFT code (171 atoms): 22 s on one H200.", "single points in r²SCAN, HSE06, DD-PBE0, HISS, with the search for lower states, in our DFT code (171 atoms): 121 s on one H200.", "single points in HSE06, with the search for lower states, in our DFT code (171 atoms): 41 s on one H200."]}